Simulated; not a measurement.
{"formula": "La3AgZn2", "space_group": "P4/mmm", "property": "surface energy and work function", "of": {"face": "(0 0 1)", "terminations": ["La, with Zn at 1.84 Å, La at 3.65 Å and Zn at 5.46 Å beneath it as cut", "Ag, with La at 1.97 Å beneath it as cut"]}, "method": {"name": "r²SCAN on a slab", "program": "dft", "known_error": "In our r²SCAN tests on four faces of Fe and Ni, work functions were 0.25 to 1.0 eV too low, and Fe's mean surface energy matched measurement; other magnets' are untested."}, "notes": ["The slab was started in the crystal's magnetic order, and no other was tried at the face.", "The surface stress is rough: in our test on one face of a metal, it went from 0.8 to 1.9 N/m with the mesh and the thickness.", "The cut breaks 27.9 La–Ag (3.32 Å) and 7.0 La–La (3.93 Å) bonds per nm², for the two new faces together.", "The slab's two sides differ, so its energy and stress are their means, and any pair of numbers is in the order of the terminations.", "The slab is bare and stoichiometric. A learned potential (PET-OMat) chose its cut and starting positions, from which r²SCAN relaxed it, with its middle held. A reconstruction may have been missed, and no other thickness was tried."], "caution": "The crystal's structure or ground state is in some doubt; see the notes after the results.", "structure": {"cell": {"a": 3.789, "c": 11.225}, "sites": [["La", "1a", 0, 0, 0], ["La", "2g", 0, 0, 0.3249], ["Ag", "1d", 0.5, 0.5, 0.5], ["Zn", "2h", 0.5, 0.5, 0.1611]], "relaxed_in": "r²SCAN", "starting_structure": "a calculated one from the Alexandria database", "slab": {"atoms": 6, "thickness_A": 11.2, "surface_cell": {"a": 3.79, "b": 3.79, "gamma": 90.0}}}, "values": {"mean_surface_energy_J_per_m2": 0.99, "work_function_eV": [2.88, 4.04], "mean_tensile_surface_stress_averaged_over_directions_N_per_m": 0.8, "outer_atoms_move_out_from_slab_middle_A": [{"La": -0.12}, {"Ag": -0.07}]}, "ground_state": {"method": "r²SCAN", "program": "dft", "energy_above_hull_meV_per_atom": 0, "magnetic_order": "ferromagnetic", "kind_of_order_is_decided_in_this_method": false}, "notes_on_the_results": {"notes": ["Another cut of this face gives 0.97 J/m².", "The remaining notes are on the crystal's structure and ground state.", "The magnetic order is undecided, since the lowest states are too close to rank with confidence. DFT often gives a metal weak moments that the real one lacks, so this one's may not be real."]}, "run_times": {"this_property": ["The learned potential PET-OMat, first guess at the structure, which DFT may not use (6 atoms): 8 s on 4 vCPUs (Intel Xeon).", "The learned potential PET-OMat, screening and relaxations of candidate slabs, 3 runs (at most 96 atoms): from 18 s (1 face) to 2.5 min (14 faces) on 16 vCPUs, summing to 3.8 min.", "r²SCAN relaxation in a fixed cell, 5 runs (spin-polarised, cell with vacuum): from 27 s (6 atoms, 100 k-points, 4 steps) to 8.9 min (36 atoms, 20 k-points, 5 steps) on 16 vCPUs, summing to 21 min.", "r²SCAN single point, 9 runs (spin-polarised): from 23 s (6 atoms, 1,350 k-points) to 3.8 min (18 atoms, 75 k-points, cell with vacuum) on 16 vCPUs, summing to 17 min.", "r²SCAN single point (6 atoms, 225 k-points, spin-polarised, cell with vacuum): 91 s on 4 vCPUs (Intel Xeon).", "Together these used 11 vCPU-hours.", "These runs were for 5 cuts of its faces together."]}}